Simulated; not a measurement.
{"formula": "MnF5", "space_group": "P2_1", "property": "relaxed structure and formation energy", "method": {"name": "r²SCAN+U+rVV10 (U = 1.7 eV on Mn)", "program": "dft", "known_error": "On oxides and halides with a U in our tests, it missed measured formation enthalpies by 0.03 eV per atom and volumes by 2% on average; but in 131 F-rich crystals, r²SCAN+rVV10, mostly without a U, made every volume smaller than the measured one, by 6% on average. Its competing phases and elements may have used one too. Put on one zero, their energies agreed within 0.13 meV per atom in nine of ten, but about one magnetic run in fifty ended in another state."}, "notes": ["DFT took every step of the relaxation. No distortion of lower symmetry was looked for, except any that an order of spins or orbitals brings, so the crystal may be unstable against one.", "The hull is built from a list of measured and predicted phases of these elements, in the same method. Most of those were relaxed by a learned potential and then loosely by DFT, which in a few left the potential's cell as it was.", "The energies of the metals with a U, and of O₂, F₂ and Cl₂, each have a shift that is fitted to measured formation enthalpies.", "In our tests on fluorides of Cr and Co, the method favoured the metal's higher valence by about 0.2 eV per metal atom, which bears on the energy above the hull.", "A label such as Mn1 counts that element's sites, in the structure's order.", "The formation energy is relative to Mn's fitted energy and F₂'s fitted energy.", "In our tests on five chlorides and bromides, the gap in r²SCAN with a U was up to 1.5 eV too narrow. We have tested no fluoride, whose gap may be several eV too narrow.", "r²SCAN+U+rVV10 can choose the wrong magnetic order, or give one to a crystal that really has none."], "caution": "Some of these results are doubtful; see the notes after them.", "values": {"formation_energy_eV_per_atom": -1.967, "energy_above_hull_meV_per_atom": 62, "band_gap_eV": 0.46, "gap_is_direct": true, "least_direct_gap_eV": 0.46, "density_g_per_cm3": 3.39, "volume_Å3_per_atom": 12.23, "magnetic_order": "ferromagnetic", "kind_of_order_is_decided_in_this_method": true, "net_moment_μB_per_formula_unit": 2.0, "dimensions_of_bonding": 1, "is_polar": true, "nearest_neighbours_Å": {"Mn–F": 1.69}, "neighbours": {"Mn1 and Mn2": "6 F at 1.69 to 1.95 Å [MnF₆ octahedron, uneven bonds, angles 81 to 98°]", "F1, F2, F3, F5, F6, F8, F9 and F10": "1 Mn at 1.69 to 1.72 Å", "F4 and F7": "2 Mn at 1.91 to 1.95 Å (136 to 139° apart)"}, "shortest_distances_of_other_pairs_Å": {"Mn–Mn": 3.58}, "lowest_mixture_of_other_formulas": [{"formula": "MnF4", "space_group": "I4_1/a", "share_of_atoms": 0.833, "formation_energy_eV_per_atom": -2.435, "structure_is_from": "the Materials Project"}, {"formula": "F2", "share_of_atoms": 0.167}], "energy_above_that_mixture_meV_per_atom": 62}, "structure": {"cell": {"a": 5.141, "b": 8.569, "c": 6.695, "beta": 95.6}, "sites": [["Mn", "2a", 0.1606, 0, 0.0555], ["Mn", "2a", 0.2911, 0.4076, 0.5866], ["F", "2a", 0.1512, 0.136, 0.2424], ["F", "2a", 0.1972, 0.8299, 0.9259], ["F", "2a", 0.0488, 0.5876, 0.1197], ["F", "2a", 0.1304, 0.4017, 0.8381], ["F", "2a", -0.011, 0.42, 0.4569], ["F", "2a", 0.43, 0.084, 0.9693], ["F", "2a", 0.377, 0.8863, 0.2601], ["F", "2a", 0.5586, 0.9089, 0.6278], ["F", "2a", 0.2839, 0.2092, 0.615], ["F", "2a", 0.3244, 0.6029, 0.6373]], "relaxed_in": "r²SCAN+U+rVV10 (U = 1.7 eV on Mn)", "before_relaxation": {"source": "a guess, made by putting other elements into another crystal's structure, and relaxing or resizing it with learned potentials", "space_group": "P2_1", "cell": {"a": 5.426, "b": 9.609, "c": 7.322, "beta": 90.34}, "sites": [["Mn", "2a", 0.0201, 0, 0.0992], ["Mn", "2a", 0.4782, 0.4076, 0.5915], ["F", "2a", 0.015, 0.0909, 0.3013], ["F", "2a", 0.0184, 0.8547, 0.9632], ["F", "2a", 0.2019, 0.591, 0.0139], ["F", "2a", 0.2387, 0.3922, 0.7831], ["F", "2a", 0.2438, 0.4211, 0.4357], ["F", "2a", 0.2534, 0.0877, 0.9965], ["F", "2a", 0.264, 0.8882, 0.2283], ["F", "2a", 0.3032, 0.918, 0.5746], ["F", "2a", 0.474, 0.2285, 0.6136], ["F", "2a", 0.4834, 0.5809, 0.6551]]}}, "notes_on_the_results": {"notes": ["The crystal's relaxation moved far from the starting structure.", "Through its 6 F, each Mn shares corners with 2 Mn (Mn–F–Mn 136 to 139°).", "The strongest bonds, judged by their lengths, form chains, and the shortest contact between those is F–F at 2.60 Å.", "Started from a learned potential's guess instead, DFT ends with 24 of the 24 atoms over 0.15 Å from the places that are given, by up to 1.53 Å for F, in a cell that is strained by up to 26%. That is 324 meV higher for all 24 atoms together, or 14 meV per atom.", "Another structure of this formula, one built by analogy with a form of CrF₅, in space group Pbcm, lies 4 meV per atom below the crystal, which counts as a tie, and its volume is about 2% larger.", "Occupations of the d shells' natural orbitals, out of 1 for each spin, with U = 1.7 eV on Mn: Mn1, majority 0.99, 0.98, 0.59, 0.46, 0.43 and minority 0.35, 0.34, 0.23, 0.20, 0.19; Mn2, majority 0.99 × 2, 0.57, 0.46, 0.43 and minority 0.35, 0.34, 0.25, 0.20, 0.19.", "The electrons with a U may settle in several states, and this is the lowest that a search found in this cell.", "The band gap is direct, at Γ. Both edges of the gap belong to the majority spin."]}, "run_times": {"relaxation_and_ground_state": ["The learned potential PET-OMat, first guess at the structure, which DFT may not use (24 atoms): 21 s on 4 vCPUs (AMD EPYC).", "r²SCAN+U+rVV10 single point, 81 runs: from 11 s (24 atoms, 24 k-points, spin-polarised) to 52 s (24 atoms, 192 k-points, spin-polarised) on 16 vCPUs (AMD EPYC), summing to 38 min.", "r²SCAN+U+rVV10 single point, 6 runs (24 atoms, 16 k-points, spin-polarised, light settings): 18 to 34 s each on 4 vCPUs (AMD EPYC), summing to 2.8 min.", "r²SCAN+U+rVV10 search for the lowest filling of the orbitals, 4 runs (24 atoms, spin-polarised, light settings): from 45 s (12 k-points) to 2.1 min (8 k-points) on 4 vCPUs (AMD EPYC), summing to 4.6 min.", "r²SCAN+U+rVV10 relaxation, 17 runs: from 15 s (24 atoms, 72 k-points, 2 steps) to 3.7 min (48 atoms, 64 k-points, spin-polarised, 9 steps) on 16 vCPUs (AMD EPYC), summing to 26 min.", "r²SCAN+U+rVV10 single point (24 atoms, 72 k-points, light settings): 37 s on 16 vCPUs (AMD EPYC).", "r²SCAN+U+rVV10 single point with band energies, 2 runs (24 atoms, 144 k-points, spin-polarised): 51 s (bands at 5 k-points) and 80 s (bands at 127 k-points) on 16 vCPUs (AMD EPYC).", "Together these used 18 vCPU-hours."]}}